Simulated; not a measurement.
{"formula": "Ca2V2O7(O2)", "space_group": "C2/c", "property": "altermagnetism and spin splitting", "method": {"name": "r²SCAN", "program": "dft", "known_error": "Its classing of a given order agreed with a second analysis for all 137 antiferromagnets in our tests, so it is as sure as the calculated order and structure."}, "notes": ["These values belong to the calculated collinear order, which may well not be the real one, and another order would have others.", "The remaining notes are on the crystal's structure and ground state.", "Where the moments lie on non-metals, the gap in r²SCAN can be far narrower than a hybrid functional's.", "r²SCAN can choose the wrong magnetic order, or give one to a crystal that really has none."], "caution": "The crystal's structure or ground state is in some doubt; see the notes after the results.", "values": {"is_altermagnet": false, "largest_spin_moment_within_a_sphere_μB": 0.57}, "structure": {"cell": {"a": 15.507, "b": 6.539, "c": 8.465, "beta": 114.43}, "sites": [["Ca", "8f", 0.2262, 0.0899, 0.298], ["V", "8f", 0.1206, 0.3845, 0.8524], ["O", "4e", 0, 0.5373, 0.25], ["O", "8f", 0.0368, 0.0988, 0.314], ["O", "8f", 0.1459, 0.2813, 0.0459], ["O", "8f", 0.1484, 0.2214, 0.7256], ["O", "8f", 0.2002, 0.4194, 0.3922]], "relaxed_in": "r²SCAN", "starting_structure": "a calculated one from the Alexandria database"}, "ground_state": {"method": "r²SCAN", "program": "dft", "energy_above_hull_meV_per_atom": 33, "magnetic_order": "antiferromagnetic", "kind_of_order_is_decided_in_this_method": false}, "notes_on_the_results": {"notes": ["In the calculated order, spins are parallel out to 1.21 Å, and opposed in all of the O2–O2 pairs at 3.98 Å and in all at 4.43 Å. An element's sites are numbered as they come in the structure. The real crystal's pattern can be another.", "It isn't an altermagnet, since an inversion takes one spin's atoms to the other's, which makes the two spins' bands the same at every k-point. None of the orders that were searched is one.", "The remaining notes are on the crystal's structure and ground state.", "The magnetic order is undecided, since the lowest states are too close to rank with confidence.", "The gap depends on the order: in r²SCAN and on the same k-points, another state, with a net moment of 2.0 μB per formula unit, has a gap that is 0.05 eV narrower."]}}